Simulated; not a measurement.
{"formula": "C10H18AuClCuN4O4", "space_group": "C222_1", "property": "refractive index and optical absorption", "method": {"name": "r²SCAN+rVV10 by independent particles, moved to HSE06's gap, without excitons, local fields, phonons or spin–orbit coupling", "program": "dft", "known_error": "We have no test on magnets, and in our tests on 54 other crystals with direct gaps over 1.2 eV, it missed the refractive index measured below the gap by 3% on average."}, "notes": ["The onsets share the error of HSE06's gap. In our tests on nine magnetic oxides of copper, HSE06's gap was always wider than the measured one, by 1.4 eV on average.", "Coordinates of k are in the reciprocal axes of the conventional cell.", "The remaining notes are on the crystal's structure and ground state.", "Without a U, the gap in r²SCAN+rVV10 of a compound with moments on an open d shell can be several times too narrow.", "r²SCAN+rVV10 can choose the wrong magnetic order, or give one to a crystal that really has none."], "caution": "Some of these results are doubtful; see the notes after them.", "structure": {"cell": {"a": 7.033, "b": 17.453, "c": 12.605}, "sites": [["N", "8c", 0.0143, 0.1468, 0.1415], ["N", "8c", 0.0188, 0.3125, 0.1417], ["H", "8c", 0.0372, 0.2447, 0.4926], ["H", "8c", 0.0389, 0.3442, 0.5182], ["H", "8c", 0.0436, 0.4557, 0.4452], ["H", "8c", 0.01, 0.4205, 0.8482], ["H", "8c", 0.1625, 0.3153, 0.1294], ["H", "8c", 0.1754, 0.4553, 0.1233], ["H", "8c", 0.1947, 0.4683, 0.6966], ["H", "8c", 0.1961, 0.3832, 0.3011], ["H", "8c", 0.2305, 0.3014, 0.4479], ["Cu", "4b", 0, 0.2262, 0.25], ["Au", "4a", 0.0119, 0, 0], ["C", "8c", 0.0123, 0.0928, 0.0882], ["C", "8c", 0.0202, 0.4563, 0.1338], ["C", "8c", 0.0392, 0.4716, 0.6938], ["C", "8c", 0.0403, 0.3846, 0.3059], ["C", "8c", 0.0774, 0.3001, 0.4607], ["O", "8c", 0.0567, 0.1758, 0.6617], ["O", "8c", 0.1576, 0.2725, 0.7819], ["Cl", "4b", 0, 0.7757, 0.25]], "relaxed_in": "r²SCAN+rVV10", "starting_structure": "a measured one from the Crystallography Open Database"}, "values": {"refractive_index_at_long_wavelengths": 1.63, "electronic_permittivity": 2.65, "refractive_index_at_589_nm": 1.65, "refractive_index_at_589_nm_by_polarisation": {"along a": 1.58, "along b": 1.7, "along c": 1.65}, "birefringence_at_long_wavelengths": 0.112, "birefringence_at_589_nm": 0.122, "abbe_number": 50, "onset_of_direct_absorption_at_1_per_μm_eV": 3.96, "onset_above_band_gap_eV": 0.0, "onset_of_direct_absorption_at_10_per_μm_eV": 5.54, "direct_absorption_at_589_nm_per_μm": 0, "efficiency_of_an_ideal_solar_cell_0.5_μm_thick_by_direct_absorption_percent": 0.0}, "ground_state": {"method": "r²SCAN+rVV10", "program": "dft", "energy_above_hull_meV_per_atom": 423, "magnetic_order": "antiferromagnetic", "kind_of_order_is_decided_in_this_method": false}, "notes_on_the_results": {"notes": ["Every transition is moved up by 2.15 eV, which makes the least direct gap 3.96 eV, as in HSE06. That is also its band gap.", "The transition across r²SCAN+rVV10's least direct gap, at the zone-boundary point k = (0, 0, 0.5), is forbidden or nearly so: its Kane energy 2|p|²/m is under 0.01 eV. No transition at that point up to 3.0 eV higher has a mean Kane energy of 1 eV.", "Some polarisation reaches 1 per μm at 3.96 eV, but from 4.62 to 5.46 eV none does, and only at 6.09 eV do they all. By axis, it is first reached at 6.09 eV along a, 3.96 eV along b and 3.96 eV along c. In between, the strongest absorption falls back to 0.00 per μm, at 4.13 eV.", "Up to 11 eV, the mean ε₂, smoothed by 0.1 eV, has peaks of 0.89 at 5.9 eV, 0.49 at 6.6 eV, 2.9 at 7.6 eV and 1.7 at 8.4 eV.", "The shift exceeds the gap that it corrects, so the strength of the absorption near the edge is uncertain. Where that absorption is strong, the index is uncertain too, even at long wavelengths. In a magnet one shift for all transitions is crude, and those within an ion's own shell, which colour many such crystals, are missing. Local fields would lower the index and the absorption most for light polarised perpendicular to its layers. In our tests on four layered semiconductors, that index less the one within the layers was 0.2 to 0.6 too high, so a large birefringence may be half the real one, and a small one many times too small or of the wrong sign. If p, d or f levels of Au form a band edge, spin–orbit coupling mixes them, which can brighten a weak or forbidden transition, though not one that parity forbids, and can shrink the spread between polarisations.", "A weaker band lies below the main absorption, and the onset at 1 per μm may be either's.", "The remaining notes are on the crystal's structure and ground state.", "The magnetic order is undecided, since the lowest states are too close to rank with confidence. The spins lie 7.0 Å or more apart and hardly couple, so they would be paramagnetic at all but the lowest temperatures.", "The gap depends on the order: in r²SCAN+rVV10 and on the same k-points, another state, with a net moment of 1.0 μB per formula unit, has a gap that is 0.09 eV narrower."]}, "run_times": {"this_property": ["HSE06 single point with band energies (78 atoms, 12 k-points, bands at 4 k-points, spin-polarised): 3.1 min on 32 vCPUs (Intel Xeon).", "r²SCAN+rVV10 single point with independent-particle optics (78 atoms, 72 k-points, 36-point k-mesh for the optics, 335 bands, k·p interpolation between the k-points, spin-polarised): 5.7 min on 16 vCPUs (AMD EPYC).", "r²SCAN+rVV10 single point with independent-particle optics (78 atoms, 72 k-points, 1 k-point for the optics, 101 empty bands, spin-polarised): 5.8 min on 16 vCPUs (AMD EPYC).", "Together these used 4.7 vCPU-hours."]}}